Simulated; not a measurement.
{"formula": "NaBa2ReO6", "space_group": "Fm-3m", "property": "refractive index and optical absorption", "method": {"name": "r²SCAN by independent particles, moved to HSE06's gap, without excitons, local fields, phonons or spin–orbit coupling", "program": "dft", "known_error": "In our tests on 54 crystals with direct gaps over 1.2 eV, it missed the refractive index measured below the gap by 3% on average, while Abbe numbers were about a quarter too high, and absorption near the edge was often only half the measured."}, "notes": ["If p, d or f levels of Re form a band edge, spin–orbit coupling mixes them, which can brighten a weak or forbidden transition, though not one that parity forbids.", "The onsets share the error of HSE06's gap. In our tests on 25 oxides of early transition metals to which it gave 2 to 4 eV, HSE06 missed the measured gap, mostly an edge of absorption, by 0.4 eV on average, and was usually too wide.", "The remaining notes are on the crystal's structure and ground state.", "The gap in r²SCAN is typically 20 to 30% too narrow, by our tests."], "values": {"refractive_index_at_long_wavelengths": 2.15, "electronic_permittivity": 4.63, "refractive_index_at_589_nm": 2.25, "abbe_number": 16, "onset_of_direct_absorption_at_1_per_μm_eV": 3.69, "onset_above_band_gap_eV": 0.39, "onset_of_direct_absorption_at_10_per_μm_eV": 3.91, "direct_absorption_at_589_nm_per_μm": 0, "efficiency_of_an_ideal_solar_cell_0.5_μm_thick_by_direct_absorption_percent": 0.8}, "structure": {"cell": {"a": 8.296}, "sites": [["Na", "4a", 0, 0, 0], ["Ba", "8c", 0.25, 0.25, 0.25], ["Re", "4b", 0.5, 0.5, 0.5], ["O", "24e", 0.274, 0, 0]], "relaxed_in": "r²SCAN", "starting_structure": "a measured one from the Crystallography Open Database"}, "ground_state": {"method": "r²SCAN", "program": "dft", "energy_above_hull_meV_per_atom": 0, "magnetic_order": "none"}, "notes_on_the_results": {"notes": ["Every transition is moved up by 0.95 eV, which makes the least direct gap 3.35 eV, as in HSE06. The band gap in HSE06 is 3.30 eV, and without phonons nothing is absorbed between the two.", "The transition across r²SCAN's least direct gap, at X, is forbidden or nearly so: its Kane energy 2|p|²/m is under 0.01 eV. The first transition at that point whose mean Kane energy is 1 eV or more lies 0.64 eV higher.", "Direct absorption that is under 1 per μm, but can still matter in a thick piece, begins at the least direct gap of 3.35 eV.", "Up to 10 eV, the mean ε₂, smoothed, has peaks of 8.9 at 5.1 eV and 5.4 at 9.2 eV."]}, "run_times": {"this_property": ["HSE06 single point (10 atoms, 4×4×4 k-mesh): 9 s on 16 vCPUs (AMD EPYC).", "r²SCAN single point with independent-particle optics, 2 runs (10 atoms, 5×5×5 k-mesh): 5 s (1 k-point for the optics, 30 empty bands) and 66 s (46 empty bands) on 4 vCPUs (AMD EPYC).", "Together these used 7.1 vCPU-minutes."]}}